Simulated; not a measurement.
{"layers_of": "Cp", "formula": "C5H5", "series": "Only the coverage changes.", "abbreviations": {"Cp": "cyclopentadienyl, C5H5"}, "face": "ε-TaN(10-11)", "about": "Part of a network of reactions for the thermal atomic layer deposition of TaN on itself. The slab was cut from the crystal at rev-vdW-DF2's lattice (a = 5.210, c = 2.913 Å), and is 9.2 Å thick, with its lowest 58% of atoms held and N outermost. In rev-vdW-DF2 it had the lowest surface energy of 12 endings with the film's own formula, of 4 low-index faces that aren't polar, each in its smallest cell. In rev-vdW-DF2's tests of this slab with Cl, CO and an adatom, a finer k-mesh than the energies' moved an energy of adsorption by up to 0.02 eV (0.7%), a wider cell (where the site was the same) by 0.006 eV (0.3%), and more held layers by 0.03 eV (1.1%), where the percentages are of those energies' mean size. Vibrations are taken on a rigid slab, so by the reduced mass the stretch of a bond to one of its N, other than H's, can be a quarter or more too low. The film is taken to be this form of the crystal, though it may grow in another, or be amorphous.", "method": "Plane-wave PAW DFT in our DFT code. rev-vdW-DF2 made the structures and vibrations, from starts that learned potentials proposed, and r²SCAN+rVV10, optB88-vdW and RPBE are single points on those structures. optB88-vdW is close kin to rev-vdW-DF2, so their agreement shows little. RPBE has no dispersion, so it binds large fragments too weakly, to the slab and to each other. A star marks what is adsorbed. Energies are electronic, with no zero-point energy unless they say so. PET-MAD ran with D3 dispersion. The slab is Ta48N48, with its lowest 56 atoms held, in a cell of 1.12 nm² by 27.5 Å, with a dipole correction. Its k-mesh is 2×2 shifted for structures and 3×3 shifted for energies, which are extrapolated from a Gaussian smearing of 0.2 eV. Each energy had a search for lower electronic states. rev-vdW-DF2's also tested for a magnet, and the other methods have spin only where it found one. Each layer is the lowest that was found with every copy whole and touching the slab, and with no atom of the slab over about 1.8 Å from its site. It has to repeat with the cell, so an order that doesn't fit is missed. Copies may not come within bonding distance, of about 1.25 single bonds, except by metal, Si or B atoms, or as bare P. Nothing here tests a layer against breaking up, or against a compound of the film. The cell holds only a few copies, and some counts can't pack evenly in it. So where the binding jumps, and by how much, depends on the cell as well as on the ligand. ", "known_errors": ["Against 9 binding energies of H, O and small molecules on Ru, Rh and Ir, derived from measurements, the mean absolute error was 0.33 eV (29% of the mean size) in rev-vdW-DF2, 0.49 (43%) in r²SCAN+rVV10, 0.33 (29%) in optB88-vdW and 0.29 (25%) in RPBE. In rev-vdW-DF2, all of them were too strong. RPBE's error is mostly that of NH₃ and two alkanes, which it binds too weakly or not at all. In rev-vdW-DF2, 7 differences between them of over 0.2 eV (0.61 on average) were 25% off, and 100% had the right sign. So rev-vdW-DF2 missed our pass mark (0.2 eV and 25%, with differences under 50% off and 85% right in sign). Trends between faces are barely tested. No measured case had a halogen, a precursor or a large ligand, or was on Mo or a compound.", "Against the 7 densest layers seen in vacuum on Ru and Rh, the mean absolute error was 0.10 of a layer (17% of the mean size) in rev-vdW-DF2, 0.14 (23%) in r²SCAN+rVV10, 0.10 (17%) in optB88-vdW and 0.08 (14%) in RPBE. Ours end where one more molecule binds by under 30 kT, partly at assumed temperatures, and Cl's and Br's were 56% and 31% too dense in rev-vdW-DF2, though slow sticking may limit the measured ones. Against 2 measured falls of binding with coverage on Ru, the mean absolute error was 0.18 eV (41% of the mean size) in rev-vdW-DF2, 0.15 (34%) in r²SCAN+rVV10, 0.18 (40%) in optB88-vdW and 0.07 (16%) in RPBE. So rev-vdW-DF2 met our pass mark (20% in the layers, and 0.2 eV and 50% in the falls). No measured case was of a large ligand, or on Mo or a compound.", "For 42 random fragments and faces, a search twice as long from another seed differed by 0.010 eV a copy on average over 216 counts (4% of their mean change with coverage), and 0.24 at worst, where no atom of the slab had moved by over 0.8 Å. Where one had, it was 0.037 eV a copy on average over 69 counts (11% of their mean change with coverage), and 0.23 at worst.", "In 54 random cases with no spin in the narrower cells, VASP's r²SCAN+rVV10 gave the changes in a copy's mean energy with coverage within 0.011 eV of this program's on average (2.4% of their mean size), and 0.05 eV at worst."], "search": "At each count the learned potential PET-MAD began 48 to 96 relaxations, of ordered and random arrangements and of changes to the lowest. Another learned potential also ranked the lowest, with short anneals. DFT relaxed up to 4 of each count, and a lower one may exist.", "reaction": "5 CH4(g) → (Cp)* + 7.5 H2(g)", "how_to_read": "A further copy's energy is the mean for those added since the row before. Structures have z from the clean slab's highest atom, and leave out H. Distances between copies leave out H.", "clean_face_in_rev-vdW-DF2": {"sides_Å": [[10.74, 0.0], [0.0, 10.42]], "repeats_of_its_smallest_cell": 4, "work_function_eV": 4.28, "highest_atoms_Å": "N 3.90 6.23 -2.36; N 9.27 8.84 -2.36; N 3.90 1.02 -2.36; N 9.27 3.63 -2.36; N 3.04 3.61 -1.82; N 8.41 6.21 -1.82; N 3.04 8.82 -1.82; N 8.41 1.00 -1.82; Ta 4.98 2.63 -1.22; Ta 10.35 5.23 -1.22; Ta 4.98 7.84 -1.22; Ta 10.35 0.02 -1.22; Ta 1.49 2.60 -0.89; Ta 6.86 5.21 -0.89; Ta 1.49 7.81 -0.89; Ta 6.86 0.00 -0.89; N 1.63 5.80 -0.83; N 7.01 8.41 -0.83; N 1.64 0.59 -0.83; N 7.01 3.20 -0.83; Ta 3.73 5.24 -0.56; Ta 9.10 7.85 -0.56; Ta 3.73 0.03 -0.56; Ta 9.10 2.64 -0.56; N 10.74 3.59 0.00; N 5.37 6.20 0.00; N 10.74 8.80 0.00; N 5.37 0.99 0.00"}, "layers": [{"copies": 1, "per_nm²": 0.9, "each_further_copy_eV": {"rev-vdW-DF2": 3.66, "r²SCAN+rVV10": 4.08, "optB88-vdW": 3.67, "RPBE": 5.63, "range": "1.97 eV, 46% of their mean size (0.42 eV without RPBE)", "signs": "agree"}, "in_rev-vdW-DF2": {"copies_by_their_bonds": {"C to 1 Ta (×2); C to 2 Ta; C to 3 Ta; H to 1 Ta": 1}, "bonds_to_the_slab_Å": {"C–Ta": "2.29 to 2.66", "H–Ta": "2.27"}, "mean_bader_charge_e": -0.99, "work_function_eV": 3.82, "largest_move_of_a_slab_atom_Å": 0.16, "structure_Å": "C 7.67 11.87 1.85; C 9.01 12.28 1.69; C 9.75 11.17 1.02; C 8.78 10.01 0.92; C 7.50 10.54 1.41"}}, {"copies": 2, "per_nm²": 1.8, "each_further_copy_eV": {"rev-vdW-DF2": 3.88, "r²SCAN+rVV10": 4.39, "optB88-vdW": 3.81, "RPBE": 5.65, "range": "1.84 eV, 42% of their mean size (0.58 eV without RPBE)", "signs": "agree"}, "mean_of_all_copies_eV": {"rev-vdW-DF2": 3.77, "r²SCAN+rVV10": 4.23, "optB88-vdW": 3.74, "RPBE": 5.64}, "in_rev-vdW-DF2": {"copies_by_their_bonds": {"C to 1 Ta (×5)": 1, "C to 1 Ta (×2); C to 2 Ta; C to 3 Ta; H to 1 Ta": 1}, "bonds_to_the_slab_Å": {"C–Ta": "2.31 to 2.66", "H–Ta": "2.27"}, "to_the_nearest_other_copy_Å": "4.22", "mean_bader_charge_e": -0.74, "work_function_eV": 3.45, "largest_move_of_a_slab_atom_Å": 0.26, "structure_Å": "C 3.17 5.81 2.03; C 2.15 4.87 1.71; C 2.76 3.62 1.47; C 4.19 3.78 1.62; C 4.41 5.12 2.03; C 7.49 0.12 1.41; C 7.69 1.44 1.87; C 9.02 1.85 1.70; C 9.75 0.74 1.02; C 8.77 -0.42 0.91"}}, {"copies": 3, "per_nm²": 2.7, "each_further_copy_eV": {"rev-vdW-DF2": 4.44, "r²SCAN+rVV10": 4.97, "optB88-vdW": 4.3, "RPBE": 6.37, "range": "2.07 eV, 41% of their mean size (0.67 eV without RPBE)", "signs": "agree"}, "mean_of_all_copies_eV": {"rev-vdW-DF2": 3.99, "r²SCAN+rVV10": 4.48, "optB88-vdW": 3.93, "RPBE": 5.88}, "in_rev-vdW-DF2": {"copies_by_their_bonds": {"C to 1 Ta (×5)": 3}, "bonds_to_the_slab_Å": {"C–Ta": "2.45 to 2.56"}, "to_the_nearest_other_copy_Å": "3.28 to 3.70", "mean_bader_charge_e": -0.51, "work_function_eV": 3.22, "largest_move_of_a_slab_atom_Å": 0.26, "structure_Å": "C 9.50 6.32 1.62; C 8.07 6.28 1.48; C 7.57 7.57 1.75; C 8.65 8.42 2.07; C 9.84 7.63 2.04; C 3.33 10.92 2.14; C 2.20 10.15 1.76; C 2.67 8.87 1.38; C 4.10 8.85 1.49; C 4.49 10.11 2.01; C 3.36 5.69 2.14; C 2.25 4.91 1.77; C 2.71 3.63 1.37; C 4.15 3.62 1.47; C 4.52 4.89 2.00"}}, {"copies": 4, "per_nm²": 3.6, "each_further_copy_eV": {"rev-vdW-DF2": 4.15, "r²SCAN+rVV10": 4.61, "optB88-vdW": 4.05, "RPBE": 6.35, "range": "2.30 eV, 48% of their mean size (0.56 eV without RPBE)", "signs": "agree"}, "mean_of_all_copies_eV": {"rev-vdW-DF2": 4.03, "r²SCAN+rVV10": 4.51, "optB88-vdW": 3.96, "RPBE": 6.0}, "in_rev-vdW-DF2": {"copies_by_their_bonds": {"C to 1 Ta (×5)": 4}, "bonds_to_the_slab_Å": {"C–Ta": "2.46 to 2.56"}, "to_the_nearest_other_copy_Å": "3.30", "mean_bader_charge_e": -0.54, "work_function_eV": 3.07, "largest_move_of_a_slab_atom_Å": 0.25, "structure_Å": "C 3.36 5.70 2.16; C 2.24 4.93 1.79; C 2.69 3.66 1.39; C 4.13 3.64 1.49; C 4.52 4.89 2.02; C 3.37 10.91 2.17; C 2.25 10.14 1.79; C 2.70 8.87 1.39; C 4.14 8.84 1.49; C 4.53 10.10 2.02; C 7.62 7.55 1.79; C 8.06 6.27 1.39; C 9.50 6.23 1.49; C 9.90 7.49 2.02; C 8.76 8.31 2.17; C 8.72 3.10 2.16; C 7.61 2.32 1.78; C 8.07 1.04 1.39; C 9.51 1.03 1.49; C 9.89 2.29 2.02"}}, {"copies": 5, "per_nm²": 4.5, "each_further_copy_eV": {"rev-vdW-DF2": 9.2, "r²SCAN+rVV10": 10.13, "optB88-vdW": 9.11, "RPBE": 10.86, "range": "1.75 eV, 18% of their mean size (1.02 eV without RPBE)", "signs": "agree"}, "mean_of_all_copies_eV": {"rev-vdW-DF2": 5.07, "r²SCAN+rVV10": 5.64, "optB88-vdW": 4.99, "RPBE": 6.97}, "in_rev-vdW-DF2": {"copies_by_their_bonds": {"C to 1 Ta; C to 2 Ta; H to 1 Ta": 1, "C to 1 Ta (×2); C to 2 Ta; C to 3 Ta": 1, "C to 1 N": 1, "C to 1 Ta": 1, "C to 1 Ta (×5)": 1}, "bonds_to_the_slab_Å": {"C–N": "1.48", "C–Ta": "2.23 to 2.64", "H–Ta": "2.27"}, "to_the_nearest_other_copy_Å": "2.99 to 3.28", "mean_bader_charge_e": -0.48, "work_function_eV": 3.73, "largest_move_of_a_slab_atom_Å": 0.28, "structure_Å": "C 4.71 8.84 1.12; C 3.60 9.59 1.70; C 4.13 10.44 2.70; C 5.51 10.22 2.81; C 5.89 9.29 1.85; C 7.51 6.50 1.78; C 8.79 7.11 1.60; C 9.66 6.06 0.92; C 8.82 4.80 0.82; C 7.50 5.20 1.31; C 1.08 10.46 3.35; C 1.08 9.05 3.72; C 0.62 8.31 2.68; C 0.14 9.25 1.59; C 0.67 10.58 2.06; C 8.78 3.25 3.75; C 9.58 2.52 2.88; C 8.72 1.86 1.89; C 7.37 2.20 2.30; C 7.41 3.03 3.40; C 3.00 5.66 2.05; C 2.09 4.62 1.73; C 2.82 3.45 1.47; C 4.22 3.75 1.63; C 4.30 5.09 2.07"}}], "denser_layers": "The search stopped once further copies bound over 3.5 eV more weakly than a lone one on PET-MAD. Beyond 4 in the cell further copies bind over 3.5 eV more weakly than a lone one in rev-vdW-DF2, so those rows are forced packings. A real layer may saturate well before that.", "unevenness": "In rev-vdW-DF2 these counts lie above patches of a thinner and a denser layer: 3 (0.15 eV a cell). Either the copies gather into islands, or the cell or the search missed a lower arrangement.", "whether_the_methods_agree_on_further_copies": {"margin_eV": 0.05, "on_each_member's_sign": {"agree": 5, "disagree": 0}, "on_each_pair's_order": {"agree": 8, "disagree": 0, "too_close_to_tell": 2}}, "run_times": ["a search for a fragment's layers with the learned potential PET-MAD (146 atoms): 2,239 s on 16 vCPUs (Intel Xeon).", "anneals by molecular dynamics, and relaxations with a learned potential, and not DFT, 5 runs (106 to 146 atoms): 89 to 145 s each on one shared H100.", "relaxations with a learned potential, and not DFT, 5 runs (106 to 146 atoms): 2 to 3 s each on one shared H100.", "rev-vdW-DF2 relaxation of a slab in our DFT code, 20 runs (96 to 146 atoms): 72 to 1,571 s each on 16 vCPUs (AMD EPYC, Intel Xeon).", "rev-vdW-DF2 single point on a slab in our DFT code, with a search for lower electronic states, 6 runs (96 to 146 atoms): 88 to 1,090 s each on 16 vCPUs (AMD EPYC, Intel Xeon).", "r²SCAN+rVV10 single point on a slab in our DFT code, with a search for lower electronic states, 6 runs (96 to 146 atoms): 280 to 470 s each on 16 vCPUs (AMD EPYC).", "optB88-vdW single point on a slab in our DFT code, with a search for lower electronic states, 6 runs (96 to 146 atoms): 110 to 477 s each on 16 vCPUs (AMD EPYC, Intel Xeon).", "RPBE single point on a slab in our DFT code, with a search for lower electronic states, 6 runs (96 to 146 atoms): 94 to 113 s each on 16 vCPUs (AMD EPYC, Intel Xeon).", "a run of our DFT code that needed more memory (136 atoms): 593 s on 16 vCPUs (AMD EPYC).", "rev-vdW-DF2 single point on a slab in our DFT code, with a search for lower electronic states (136 atoms): 772 s on 32 vCPUs (Intel Xeon)."]}